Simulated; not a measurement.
{"formula": "Sn4OS3", "space_group": "Pmn2_1", "property": "band gap", "method": {"name": "HSE06, without phonons or spin–orbit coupling, but for the values that name the coupling", "program": "dft", "known_error": "In our tests on 150 semiconductors to which it gave 1 to 4 eV, HSE06 missed the measured gap by 0.3 eV on average, and was up to about 1 eV too narrow in ionic ones."}, "notes": ["The change that spin–orbit coupling makes to the gap is from HSE06 made self-consistent with it.", "Coordinates of k are in the reciprocal axes of the conventional cell."], "structure": {"cell": {"a": 9.858, "b": 6.798, "c": 5.945}, "sites": [["Sn", "2a", 0, 0.1115, 0], ["Sn", "2a", 0, 0.7415, 0.4617], ["Sn", "4b", 0.1883, 0.7086, 0.9625], ["O", "2a", 0, 0.6445, 0.7957], ["S", "2a", 0, 0.1051, 0.5696], ["S", "4b", 0.2166, 0.3369, 0.0504]], "relaxed_in": "r²SCAN+rVV10", "starting_structure": "a calculated one from the Alexandria database"}, "values": {"band_gap_eV": 1.06, "gap_type": "indirect", "valence_top_at": "zone-boundary point k = (0.5, 0, 0.5)", "conduction_bottom_at": "zone-boundary point k = (0, 0.5, 0)", "least_direct_gap_eV": 1.78, "least_direct_gap_at": "zone-boundary point k = (0.5, 0, 0.5)", "band_gap_with_spin_orbit_eV": 1.04, "least_direct_gap_with_spin_orbit_eV": 1.74}, "ground_state": {"method": "r²SCAN+rVV10", "program": "dft", "energy_above_hull_meV_per_atom": 118, "band_gap_eV": 0.76, "band_gap_with_spin_orbit_eV": 0.74, "magnetic_order": "none"}, "run_times": {"this_property": ["HSE06 single point with band energies (16 atoms, 54 k-points, bands at 8 k-points): 30 s on 32 vCPUs (AMD EPYC).", "HSE06 single point with band energies (16 atoms, 12 k-points, bands at 1 k-point): 15 s on 16 vCPUs (AMD EPYC).", "HSE06+SOC single point with band energies (16 atoms, 12 k-points, bands at 1 k-point): 78 s on 32 vCPUs (Intel Xeon).", "Together these used 62 vCPU-minutes."]}}